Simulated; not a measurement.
{"property": "adsorption energy", "adsorbate": "AlHMe2", "adsorbate_name": "hydridodimethylaluminium", "adsorbate_formula": "C2H7Al", "surface": "TiN(111), with a full layer of NH in the places of the next N", "series": ["Adsorption of compounds of Al on TiN(111), with a full layer of NH in the places of the next N, changing the ligands"], "definition": "The energy of the slab with one adsorbate, less those of the relaxed clean slab and the free adsorbate, so that a negative one means binding. It has no zero-point, thermal or spin–orbit term.", "method": "Plane-wave PAW DFT, with a dipole correction and Gaussian smearing of 0.2 eV, extrapolated to none. r²SCAN+rVV10 relaxed the slabs at a cutoff of 570 eV with a shifted 2×2 mesh, and their energies are single points with a shifted 3×3 mesh. rev-vdW-DF2 and vdW-DF2 each relaxed the lowest structure and its references again, with no search of its own (so a looser form may be lower in it) and with the slab scaled to its own lattice, at 510 eV (570 for vdW-DF2). The free adsorbate is in a box, at Γ with 0.01 eV of smearing, relaxed from a conformer that the learned potential OrbMol chose. The DFT code's cutoffs are the middle of a smooth edge, and its single points have its search for lower electronic states. The slab's runs have no spin.", "slab": "The slab was cut from the bulk crystal, with 7 atomic layers, of which 4 are Ti. The lowest 3 are held at the bulk's places. A held layer of O covers its back. Its cell has 48 Ti, 48 N, 12 H and 12 O, and one adsorbate on one side, which is 1.08 per nm².", "search": "The learned potential PET-MAD with D3 and another learned potential proposed poses from 240 starts and 48 further moves. DFT took a few steps in 12 trials, and went on to relax 6. The search was for the whole molecule, and didn't look for its reactions, whose products may lie much lower. Starts were put in contact, so a barrier may lie between the gas and a structure here.", "known_errors": "This sort of face wasn't checked against measurements. On others r²SCAN+rVV10 mostly bound small adsorbates too strongly, with mean errors of 23% for atoms, radicals and CO on bare metals, 31% for other molecules there and 41% on bare conducting compounds. Against the RPA on its own structures, on Cu, Ru, Mo and TiN, r²SCAN+rVV10 bound molecules more strongly by 0.42 eV on average (44%, in 38 cases), and atoms and radicals by 0.45 eV (12%, in 17). rev-vdW-DF2 did so by 21% and 13%. In 70 random cases, two searches that were at least as thorough as this one differed by over 0.05 eV in five (by up to 1.2 eV, or about 50%), and in a sixth only one of them found a minimum with the molecule whole. So a lower structure is missed in a few per cent or more. In 25 cases, 1.3 to 2 times the area moved the energy by 0.02 eV on average (1%), and 0.19 at most. On ten metallic faces two more held layers moved CO's and O's energies by 0.06 eV on average (2%), and by 0.13 at most.", "notes": ["The full, ordered layer is an idealised ending.", "The energies count from a single molecule, but its vapour can be largely dimers or larger clusters, from which it would bind less strongly."], "adsorption_energy_eV": {"r²SCAN+rVV10": -1.19, "rev-vdW-DF2": -1.0, "vdW-DF2": -0.66}, "agreement": "The 3 functionals agree on the sign. They span 0.53 eV, or 45% of r²SCAN+rVV10's value.", "lower_product_from_another_start": {"about": "So in r²SCAN+rVV10 the whole adsorbate is at best metastable. The barrier to this wasn't calculated and may be high, and other products may lie lower.", "binding": "It is split into C2H6Al (bonded to the surface's N) and H (bonded to the surface's N). Within the adsorbate 1 Al–H bond opened.", "energy_from_the_same_zero_eV": {"r²SCAN+rVV10": -1.47, "rev-vdW-DF2": -1.38, "vdW-DF2": -0.48}}, "log10_of_the_desorption_rate_per_s": {"about": "Only an estimate, which takes the binding energy for the barrier. Its prefactor of 1e16 per second is assumed, and could be off by two or three powers of ten. Each 0.1 eV of error in the energy is about another, and r²SCAN+rVV10 mostly binds too strongly, so the true rate is probably higher, and may lie outside the range. A reaction may come first.", "150 °C": {"r²SCAN+rVV10": 2, "range_over_the_functionals": [2, 8]}, "300 °C": {"r²SCAN+rVV10": 6, "range_over_the_functionals": [6, 10]}}, "in_r²SCAN+rVV10": {"geometry": {"about": "A bond here is a distance within 0.4 Å of the sum of two covalent radii, or 0.3 Å with H.", "binding": "Its Al is bonded to 1 N of the surface. Within the slab 1 Ti–H bond formed.", "bonds_to_the_surface": {"adsorbate Al (which had bonds to 2 C and 1 H) to surface N (which had bonds to 1 H and 3 Ti)": {"ang": [2.01], "bond_index_ICOBI": [0.5]}}, "height_of_its_lowest_Al_over_the_outermost_N_ang": 2.11, "its_most_changed_bonds_free_and_adsorbed_ang": {"Al–C": [[1.948, 1.997], [1.948, 1.989]], "Al–H": [[1.591, 1.632]]}, "angles_free_and_adsorbed_deg": {"at its bonded Al": [[118.6, 119.0, 122.4], [108.8, 109.3, 112.3]]}, "largest_move_in_the_slab_but_for_H_ang": {"N": 0.19}, "shortest_distance_to_its_periodic_images_ang": 5.16}, "parts_of_the_energy_eV": {"straining_the_slab": 0.78, "straining_the_adsorbate": 0.66, "between_its_periodic_images_without_the_slab": 0.0, "joining_the_two_in_those_shapes": -2.63}, "rVV10's_term_within_the_whole_eV": -0.35, "bader_charges_e": {"net_on_the_adsorbate's_atoms": 0.05, "at_its_closest_bonds_before_and_after": {"adsorbate Al (which had bonds to 2 C and 1 H)": [2.32, 2.39], "surface N (which had bonds to 1 H and 3 Ti)": [-1.45, -1.71]}}, "dipole_of_the_free_adsorbate_debye": 0.69, "work_function_clean_and_covered_eV": [2.49, 4.03], "other_relaxed_structures": [{"binding": "Its Al is bonded to 1 N of the surface. Within the slab 1 Ti–H bond formed.", "closest_bonds": ["adsorbate Al (which had bonds to 2 C and 1 H) to surface N (which had bonds to 1 H and 3 Ti), 2.01 Å"], "energy_from_the_same_zero_eV": -1.15}], "structure": {"about": "In Å, from the slab's nearest atom, with z along the outward normal.", "cell_ang": [[10.347, 0.0, 0.0], [-5.174, 8.961, 0.0], [0.0, 0.0, 31.0]], "adsorbate": ["Al -1.97 1.52 1.14", "H -0.52 0.79 1.35", "C -1.88 3.34 1.93", "H -1.11 4.02 1.54", "H -1.64 3.19 2.99", "H -2.84 3.89 1.92", "C -3.46 0.50 1.99", "H -4.44 0.99 1.86", "H -3.58 -0.54 1.67", "H -3.29 0.47 3.07"], "nearest_atoms_of_the_slab": ["H 0.00 0.00 0.00", "H -2.50 4.29 0.01", "N -2.44 1.31 -0.80", "H -3.25 0.81 -0.39", "H -2.47 -1.62 0.03", "H -5.14 -0.16 0.03", "H 0.15 2.81 0.03", "N 0.11 -0.16 -1.01", "H 0.08 5.83 0.03", "H -5.05 2.80 0.03", "N -2.51 4.34 -1.00", "N 0.09 2.83 -0.98", "N -5.07 -0.14 -0.98", "N -2.50 -1.64 -0.98", "N 0.09 5.82 -0.98", "Ti -1.64 2.83 -2.01", "N -5.08 2.84 -0.99", "H 2.63 1.32 0.03", "H -5.09 5.83 0.03", "Ti -1.61 -0.16 -2.06", "Ti 0.96 1.34 -2.07", "H -2.50 7.32 0.03"]}}, "as_the_other_functionals_relaxed_it": {"rev-vdW-DF2": {"lattice_longer_by_percent": 0.1, "bond_from_its_Al_to_N_ang": 2.03}, "vdW-DF2": {"lattice_longer_by_percent": 2.5, "bond_from_its_Al_to_N_ang": 2.1}}, "orbital_levels_from_the_vacuum_eV": {"about": "An empty level within 1.2 eV of the vacuum is left out.", "r²SCAN+rVV10": {"free_adsorbate": {"highest_filled": -6.74, "lowest_empty": -1.21}}}, "runs_below": "They are those on the slab with its adsorbate, and any that ran out of memory. The references' had like inputs, and are left out with their warnings. The first steps were stopped after six on purpose, which the DFT code can call a failure.", "run_times": ["relaxations with a learned potential, and not DFT (130 atoms): 35 s on one shared H100.", "search for poses with the learned potential PET-MAD-S 1.6.0 and D3 (130 atoms): 1,453 s on 16 vCPUs (AMD EPYC).", "r²SCAN+rVV10 first steps from several poses in the DFT code, 4 runs (130 atoms): 327 to 791 s each on 8 vCPUs (AMD EPYC).", "r²SCAN+rVV10 relaxation, 3 runs (130 atoms): 219 to 1,488 s each on 8 vCPUs (AMD EPYC, Intel Xeon).", "run in the DFT code that needed more memory, 2 runs: 398 to 899 s each on 8 vCPUs (AMD EPYC, Intel Xeon).", "r²SCAN+rVV10 single point (130 atoms): 642 s on 16 vCPUs (Intel Xeon).", "r²SCAN+rVV10 single point, 3 runs (130 atoms): 367 to 1,518 s each on 8 vCPUs (AMD EPYC, Intel Xeon).", "rev-vdW-DF2 relaxation, 2 runs (130 atoms): 1,229 to 3,302 s each on 8 vCPUs (Intel Xeon).", "rev-vdW-DF2 single point, 2 runs (130 atoms): 171 to 262 s each on 8 vCPUs (Intel Xeon).", "vdW-DF2 relaxation, 2 runs (130 atoms): 568 to 624 s each on 8 vCPUs (AMD EPYC, Intel Xeon).", "vdW-DF2 single point, 2 runs (130 atoms): 155 to 169 s each on 8 vCPUs (AMD EPYC)."]}